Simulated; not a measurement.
{"material": "amorphous Al₇₅Si₁₈Y₇ oxide", "family": "silicate glasses and oxynitrides", "design": {"base": "Al", "second": "Si", "second_percent": 18, "third": "Y", "third_percent": 7, "fourth": null, "fourth_percent": 0, "nitrogen": 0}, "nominal_atomic_percent": {"Al": 28.96, "O": 61.39, "Si": 6.95, "Y": 2.7}, "method": "One cell of this glass, which learned potentials quenched from the melt and DFT then relaxed. One cell's values scatter about the glass's. Springs kept the hot anions from pairing. So fast a quench leaves more disorder than a real glass has, and the composition may really crystallise or unmix. VASP then calculated the cells in r²SCAN+rVV10 at one k-point, without spin. A cell counts as relaxed if no force is over 0.15 eV/Å. A learned potential proposes how the ions follow a strain or a field, and directions in which it slides are pinned. That can leave one cell's modulus a fifth too high. The moduli are Voigt's averages, an upper bound. Neighbours are counted within 1.32 times the cation's usual distance to its three nearest anions, and their means are over the cations. The mean bond length averages each kind of bond's median. The formation energy is from the elements' crystals and molecules, whose runs had their own cutoff and k-meshes, with no correction. The electrons' responses are plain r²SCAN's. The spectrum is of independent electrons on a finer mesh, with the empty bands raised by HSE06's shift. Tauc's line is fitted where α is 30,000 to 200,000 per cm, and no gap is given where it ends well below the cells' lowest transitions. The index is at 633 nm, from ε∞ in a finite field, with that spectrum's dispersion.", "check_against_measurements": {"summary": "Against measurements on dense films and bulk glasses of oxides and oxynitrides, this method's mean error, and its root-mean-square error in a change, were: density 1% low and 5% (45 cases); Young's modulus 18% low and 21% (29 cases); index 1% high and 3% (34 cases); dielectric constant κ 3% low and 37% (76 cases); Tauc gap 13% low and 23% (31 cases, and 1 with no value). Over amorphous materials of all sorts, they were 1% high and 2% for 50 bond lengths, and 1% high and 13% for 53 coordination numbers. No formation energy or thermal conductivity was compared.", "properties": {"density": {"bar": "met", "least_change_taken_as_resolved": "12%"}, "Young's modulus": {"bar": "missed, with an error in a change of 21% (23% among films), against a bar of 11% and 64% for predicting no change", "least_change_taken_as_resolved": "26%"}, "refractive index": {"bar": "missed, with an error in a change of 4.1% among films, against a bar of 3.5% and 19% for predicting no change", "least_change_taken_as_resolved": "7%"}, "dielectric constant κ": {"bar": "missed, with an error in a change of 37% (45% among films), against a bar of 15% and 90% for predicting no change", "least_change_taken_as_resolved": "45%"}, "Tauc gap": {"bar": "missed, with an error in a change of 23%, against a bar of 9% and 39% for predicting no change", "least_change_taken_as_resolved": "26%"}, "mean bond length": {"bar": "missed, with an error in a change of 2.7% among films, against a bar of 2% and 22% for predicting no change", "least_change_taken_as_resolved": "4%"}, "mean coordination number": {"bar": "missed, with an error in a change of 13% (15% among films), against a bar of 10% and 69% for predicting no change", "least_change_taken_as_resolved": "17%"}}}, "atoms_in_the_cell": {"Al": 30, "O": 62, "Si": 7, "Y": 2}, "density_g_per_cm3": 3.203, "youngs_modulus_gpa": 150.817, "mean_coordination": 4.641, "mean_bond_length_angstrom": 1.823, "formation_energy_ev_per_atom": -3.213, "static_dielectric_constant": 8.305, "refractive_index": 1.667, "tauc_gap_ev": 6.148, "bulk_modulus_gpa": 107.082, "shear_modulus_gpa": 59.599, "electronic_dielectric_constant": 2.739, "hse06_gap_between_levels_at_gamma_ev": 5.568, "failures": [], "structure_from_the_learned_potential": {"cubic_cell_side_angstrom": 10.419, "positions_angstrom": {"Al": [[10.198, 2.316, 6.519], [0.561, 4.479, 7.813], [4.281, 0.535, 9.37], [0.604, 5.277, 4.623], [4.22, 2.943, 0.851], [3.854, 3.414, 8.347], [3.597, 9.868, 4.48], [5.91, 5.41, 1.742], [8.861, 8.465, 0.651], [3.282, 9.572, 1.457], [8.967, 2.505, 9.762], [3.074, 3.85, 3.695], [3.28, 6.734, 5.691], [1.783, 10.245, 7.002], [0.373, 10.335, 4.292], [8.527, 3.976, 1.501], [0.946, 7.275, 7.076], [9.309, 8.875, 6.678], [7.777, 5.931, 9.627], [5.781, 7.475, 4.715], [6.491, 1.824, 1.532], [1.391, 2.176, 8.999], [10.267, 2.558, 3.451], [5.682, 8.141, 0.006], [8.098, 6.663, 3.308], [3.227, 8.464, 8.737], [0.464, 6.789, 10.058], [1.248, 4.544, 1.91], [8.477, 5.999, 5.817], [3.895, 6.795, 2.92]], "O": [[0.098, 4.165, 6.139], [9.501, 7.132, 6.666], [5.452, 8.669, 1.71], [2.04, 7.642, 9.733], [6.271, 9.111, 4.18], [1.202, 6.092, 2.948], [2.004, 10.109, 5.259], [6.286, 2.309, 5.07], [4.762, 0.351, 5.527], [1.276, 3.821, 3.806], [0.202, 0.963, 2.622], [8.433, 2.045, 6.271], [3.902, 8.007, 4.466], [7.707, 5.326, 2.22], [4.572, 2.45, 7.135], [0.622, 6.092, 8.364], [7.555, 4.538, 5.878], [6.936, 6.032, 8.065], [6.463, 6.479, 0.3], [9.408, 5.855, 4.252], [5.684, 3.504, 1.869], [7.838, 9.498, 7.438], [8.05, 2.36, 0.968], [9.561, 10.024, 0.601], [1.024, 1.341, 7.453], [3.501, 5.505, 4.212], [1.518, 6.349, 5.655], [0.517, 9.025, 7.348], [7.962, 8.235, 2.29], [0.576, 8.729, 3.534], [5.073, 1.383, 0.539], [5.774, 0.212, 8.477], [1.82, 10.297, 0.809], [8.493, 4.382, 10.123], [9.243, 9.82, 5.201], [10.163, 3.66, 1.969], [7.479, 7.128, 4.937], [3.13, 10.101, 8.102], [2.078, 3.799, 8.391], [0.068, 7.635, 1.232], [4.126, 9.309, 10.241], [2.759, 7.65, 7.178], [4.51, 3.965, 9.896], [5.704, 6.508, 3.233], [4.216, 5.149, 7.76], [6.951, 0.429, 2.51], [9.068, 7.139, 9.839], [4.168, 5.891, 1.414], [4.799, 7.388, 8.895], [1.206, 5.304, 0.345], [5.129, 6.859, 6.244], [2.86, 3.571, 1.899], [0.274, 1.827, 10.388], [8.526, 2.995, 3.817], [3.111, 1.903, 9.483], [2.685, 7.947, 2.095], [10.021, 3.1, 8.363], [8.189, 1.115, 9.05], [3.709, 2.606, 4.618], [7.224, 9.089, 10.048], [0.229, 1.639, 4.935], [3.679, 0.016, 2.883]], "Si": [[4.74, 1.985, 5.631], [6.636, 9.285, 2.605], [5.379, 6.272, 7.748], [1.094, 7.676, 2.488], [7.735, 3.108, 5.229], [7.285, 10.252, 8.829], [0.377, 0.514, 1.025]], "Y": [[7.19, 0.212, 5.552], [3.17, 5.703, 9.916]]}}, "structure_relaxed_by_dft": {"cubic_cell_side_angstrom": 10.41, "positions_angstrom": {"Al": [[10.189, 2.313, 6.516], [0.555, 4.48, 7.805], [4.28, 0.537, 9.36], [0.599, 5.272, 4.617], [4.204, 2.931, 0.837], [3.851, 3.419, 8.34], [3.594, 9.856, 4.478], [5.906, 5.402, 1.735], [8.847, 8.456, 0.658], [3.294, 9.558, 1.453], [8.958, 2.5, 9.75], [3.07, 3.844, 3.69], [3.281, 6.724, 5.69], [1.781, 10.241, 6.998], [0.373, 10.335, 4.289], [8.521, 3.964, 1.496], [0.952, 7.27, 7.071], [9.301, 8.86, 6.666], [7.773, 5.922, 9.618], [5.779, 7.469, 4.716], [6.485, 1.826, 1.531], [1.387, 2.181, 8.993], [10.262, 2.557, 3.447], [5.677, 8.127, 0.005], [8.071, 6.65, 3.308], [3.226, 8.462, 8.734], [0.461, 6.79, 10.052], [1.246, 4.539, 1.908], [8.473, 5.995, 5.811], [3.896, 6.79, 2.92]], "O": [[0.094, 4.163, 6.13], [9.5, 7.12, 6.663], [5.424, 8.649, 1.711], [2.03, 7.651, 9.73], [6.255, 9.105, 4.179], [1.204, 6.085, 2.948], [2.006, 10.107, 5.257], [6.275, 2.303, 5.062], [4.754, 0.344, 5.529], [1.272, 3.817, 3.801], [0.202, 0.962, 2.619], [8.424, 2.041, 6.268], [3.898, 7.999, 4.462], [7.705, 5.317, 2.209], [4.573, 2.449, 7.136], [0.626, 6.09, 8.362], [7.54, 4.538, 5.866], [6.937, 6.025, 8.055], [6.457, 6.469, 0.294], [9.394, 5.848, 4.242], [5.677, 3.502, 1.857], [7.837, 9.479, 7.435], [8.044, 2.351, 0.962], [9.558, 10.008, 0.596], [1.022, 1.341, 7.451], [3.509, 5.495, 4.213], [1.521, 6.338, 5.651], [0.519, 9.018, 7.336], [7.94, 8.226, 2.285], [0.586, 8.731, 3.534], [5.073, 1.378, 0.53], [5.765, 0.203, 8.458], [1.83, 10.288, 0.812], [8.485, 4.373, 10.108], [9.237, 9.817, 5.198], [10.156, 3.651, 1.961], [7.477, 7.132, 4.944], [3.123, 10.099, 8.099], [2.075, 3.8, 8.377], [0.061, 7.628, 1.238], [4.127, 9.298, 10.227], [2.761, 7.643, 7.179], [4.507, 3.971, 9.887], [5.718, 6.499, 3.231], [4.214, 5.145, 7.744], [6.936, 0.429, 2.504], [9.058, 7.132, 9.834], [4.171, 5.894, 1.412], [4.803, 7.387, 8.884], [1.2, 5.306, 0.348], [5.125, 6.865, 6.241], [2.854, 3.565, 1.893], [0.275, 1.824, 10.378], [8.52, 2.986, 3.812], [3.111, 1.912, 9.481], [2.686, 7.938, 2.094], [10.014, 3.098, 8.357], [8.184, 1.113, 9.034], [3.691, 2.6, 4.625], [7.215, 9.081, 10.047], [0.231, 1.641, 4.933], [3.682, 0.011, 2.883]], "Si": [[4.732, 1.978, 5.63], [6.614, 9.275, 2.602], [5.38, 6.268, 7.738], [1.093, 7.67, 2.489], [7.724, 3.104, 5.224], [7.279, 10.239, 8.821], [0.382, 0.51, 1.022]], "Y": [[7.181, 0.206, 5.548], [3.164, 5.707, 9.907]]}}, "run_times": ["melt and quench on the learned potential PET-MAD-S 1.6 (with VASP's single points, to correct its pressure), 6 runs (101 atoms): 5,600 to 7,130 s each on 4 vCPUs (AMD EPYC).", "r²SCAN+rVV10 relaxation in VASP, 6 runs (101 atoms): 239 to 402 s each on 16 vCPUs (AMD EPYC).", "r²SCAN response to a field in VASP, 4 runs (101 atoms): 560 to 1,079 s each on 16 vCPUs (AMD EPYC, Intel Xeon).", "r²SCAN+rVV10 force constants in VASP, 4 runs (101 atoms): 417 to 732 s each on 16 vCPUs (AMD EPYC, Intel Xeon).", "r²SCAN+rVV10 elastic constants in VASP, 6 runs (101 atoms): 600 to 984 s each on 16 vCPUs (AMD EPYC, Intel Xeon).", "HSE06 levels in VASP, 4 runs (101 atoms): 125 to 192 s each on 16 vCPUs (AMD EPYC, Intel Xeon).", "r²SCAN optical spectrum in VASP, 4 runs (101 atoms): 335 to 570 s each on 16 vCPUs (AMD EPYC, Intel Xeon)."]}